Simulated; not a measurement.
{"formula": "Ti2NiP2", "space_group": "P6_3/mmc", "property": "electric field gradients and quadrupole couplings", "method": {"name": "r²SCAN", "program": "our DFT code", "known_error": "In our tests on 74 crystals, 83 quadrupole couplings of various elements lay typically 10% from the measured ones, and within 25% four times in five, though small ones can be far off."}, "notes": ["The gradients are for atoms at rest. Vzz is the tensor's principal value of largest size. A coupling is the size of eQVzz/h, for the isotope's tabulated quadrupole moment Q (Stone, IAEA, INDC(NDS)-0833, 2021). A site's number counts its element's sites in the structure's order.", "The gradient at Ni is less sure than the known error says. In our repeats of gradients over 0.3 × 10²¹ V/m² that passed our other checks, our DFT code's and VASP's sizes differed by over a quarter at 17 of 48 sites of Ni and 12 of 44 of Ir, against 4% of all others."], "caution": "Some of these results are doubtful; see the notes after them.", "structure": {"cell": {"a": 3.66, "c": 11.979}, "sites": [["Ti", "4f", "1/3", "2/3", 0.6072], ["Ni", "2b", 0, 0, 0.25], ["P", "2a", 0, 0, 0], ["P", "2c", "1/3", "2/3", 0.25]], "relaxed_in": "r²SCAN", "starting_structure": "a calculated one from the Alexandria database"}, "values": {"sites": {"Ti": {"Vzz_1e21_V_per_m2": -0.52, "asymmetry": 0.0, "Vzz_axis": "along c", "isotope": "49Ti", "quadrupole_coupling_size_MHz": 3.11, "highest_NQR_line_MHz": 0.666}, "Ni": {"Vzz_1e21_V_per_m2": -0.35, "asymmetry": 0.0, "isotope": "61Ni", "quadrupole_coupling_size_MHz": 1.39, "highest_NQR_line_MHz": 0.695}, "P1": {"Vzz_1e21_V_per_m2": 2.49, "asymmetry": 0.0}, "P2": {"Vzz_1e21_V_per_m2": 1.58, "asymmetry": 0.0}}}, "ground_state": {"method": "r²SCAN", "program": "our DFT code", "energy_above_hull_meV_per_atom": 52, "magnetic_order": "none"}, "notes_on_the_results": {"notes": ["At Ni, P1 and P2, a coarser mesh of k-points may change the gradient by up to a quarter, or by 0.04 × 10²¹ V/m² where it is small."]}, "run_times": {"this_property": ["Our DFT code, r²SCAN single point with electric field gradients (10 atoms, 3,388 k-points): 10 s on 16 vCPUs (AMD EPYC).", "Our DFT code, r²SCAN single point with electric field gradients (10 atoms, 1,734 k-points): 24 s on 4 vCPUs (AMD EPYC).", "Together these used 4.3 vCPU-minutes."]}}